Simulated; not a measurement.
{"formula": "CsBr", "space_group": "Pm-3m", "property": "the electronic and static permittivities, Born charges and optical vibrations at Γ", "method": {"name": "the dielectric response, starting from the crystal as relaxed in r²SCAN+D4", "program": "our DFT code", "run_in": "r²SCAN+D4", "as_run": ["Our DFT code calculated the response to a field by perturbation theory in r²SCAN, and the vibrations at Γ from displacements in r²SCAN+D4, for the relaxed crystal."], "by_quantity": ["birefringence: r²SCAN, of the electrons alone, at long wavelengths; in size", "electronic permittivity: r²SCAN", "refractive index: r²SCAN, of the electrons alone, at long wavelengths"], "in_general": "Perturbation theory gives the electronic permittivity and, except in most magnets, the Born charges. Where it can't take the ground state's functional, another stands in. Harmonic vibrations give the ions' part. Against measurements, r²SCAN's electronic permittivity was typically 5% off (HSE06's 2%), at worst 31% high or 66% low, and the top frequency 3%. Across 120 crystals, r²SCAN's static permittivity was typically 4% off below 20, and 21% above. Our DFT code gives the electrons' response and force constants. A repeat uses VASP. Our own scripts take slopes where runs give only forces or Berry phases, impose symmetry and sum rules, find the modes, and apply Gonze and Lee's formulas."}, "notes": ["Our DFT code calculated the response to a field by perturbation theory in r²SCAN, and the vibrations at Γ from displacements in r²SCAN+D4, for the relaxed crystal."], "structure": {"cell": {"a": 4.303}, "sites": [["Cs", "1a", 0, 0, 0], ["Br", "1b", 0.5, 0.5, 0.5]], "relaxed_in": "r²SCAN+D4", "starting_structure": "a measured one from the Crystallography Open Database"}, "values": {"electronic_permittivity": "2.89 (in r²SCAN)", "static_permittivity": 6.9, "refractive_index": "1.7 (in r²SCAN)", "birefringence": "0 (in r²SCAN)", "lowest_optical_vibration_at_Γ_in_cm⁻¹": 72, "highest_vibration_at_Γ_without_the_longitudinal_shift_in_cm⁻¹": 72, "highest_vibration_at_Γ_with_the_longitudinal_shift_in_cm⁻¹": 111}, "notes_on_the_results": {"notes": ["Electronic permittivity ε∞, with the ions held: 2.89. Well below the gap and above the vibrations, the mean gives a refractive index of 1.700.", "Born charges in e, as means over directions: Cs +1.29, Br −1.29.", "Static permittivity, with the ions free and the cell held: 6.90. The ions' part comes from the vibration at 72 cm⁻¹, whose kinetic energy is 62% Br and 38% Cs.", "Optical vibrations at Γ, without the longitudinal shift, in cm⁻¹: 72* (×3). Those marked * are infrared-active. With the field that a long polar wave brings, the highest frequency in any direction is 111 cm⁻¹."]}, "run_times": {"this_calculation": ["Our DFT code, r²SCAN+D4 finite-difference Γ-point phonons with their ground state (2 atoms, 108 k-points): 3 s on 4 vCPUs (Intel Xeon).", "Our DFT code, r²SCAN DFPT permittivity and Born charges with their ground state (2 atoms, 108 k-points, 144-point k-mesh for the field's response in a reduced basis): 12 s on 4 vCPUs (Intel Xeon).", "Together these used 60 vCPU-seconds."]}}